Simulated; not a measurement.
{"formula": "SrGaPO", "space_group": "P6_3mc", "property": "refractive index and optical absorption", "method": {"name": "r²SCAN by independent particles, moved to HSE06's gap, without excitons, local fields, phonons or spin–orbit coupling", "program": "dft", "known_error": "In our tests on 54 crystals with direct gaps over 1.2 eV, it missed the refractive index measured below the gap by 3% on average, while Abbe numbers were about a quarter too high, and absorption near the edge was often only half the measured."}, "notes": ["The onsets share the error of HSE06's gap. In our tests on 150 semiconductors to which it gave 1 to 4 eV, HSE06 missed the measured gap by 0.3 eV on average, and was up to about 1 eV too narrow in ionic ones.", "The remaining notes are on the crystal's structure and ground state.", "The gap in r²SCAN is typically 20 to 30% too narrow, by our tests."], "values": {"refractive_index_at_long_wavelengths": 2.46, "electronic_permittivity": 6.08, "refractive_index_at_589_nm": 2.66, "refractive_index_at_589_nm_by_polarisation": {"across c": 2.83, "along c": 2.27}, "birefringence_at_long_wavelengths": 0.399, "birefringence_at_589_nm": 0.554, "abbe_number": 9.0, "onset_of_direct_absorption_at_1_per_μm_eV": 2.93, "onset_above_band_gap_eV": 0.11, "onset_of_direct_absorption_at_10_per_μm_eV": 3.05, "direct_absorption_at_589_nm_per_μm": 0, "efficiency_of_an_ideal_solar_cell_0.5_μm_thick_by_direct_absorption_percent": 5.4}, "structure": {"cell": {"a": 3.932, "c": 11.705}, "sites": [["Sr", "2b", "1/3", "2/3", 0], ["Ga", "2a", 0, 0, 0.2289], ["P", "2b", "1/3", "2/3", 0.2979], ["O", "2a", 0, 0, 0.0703]], "relaxed_in": "r²SCAN", "starting_structure": "a guess, made by putting other elements into another crystal's structure, and relaxing or resizing it with learned potentials"}, "ground_state": {"method": "r²SCAN", "program": "dft", "energy_above_hull_meV_per_atom": 0, "magnetic_order": "none"}, "notes_on_the_results": {"notes": ["Every transition is moved up by 0.46 eV, which makes the least direct gap 2.87 eV, as in HSE06. The band gap in HSE06 is 2.81 eV, and without phonons nothing is absorbed between the two.", "The transition across r²SCAN's least direct gap, at Γ, is forbidden or nearly so: its Kane energy 2|p|²/m is under 0.01 eV. The first transition at that point whose mean Kane energy is 1 eV or more lies 0.05 eV higher.", "Some polarisation reaches 1 per μm at 2.92 eV, and at 3.88 eV all of them do, a spread of 0.96 eV. By axis, it is first reached at 2.92 eV across c and 3.88 eV along c.", "Up to 10 eV, the mean ε₂, smoothed, has peaks of 15 at 4.4 eV, 9.5 at 5.5 eV and 8.8 at 7.1 eV.", "Sunlight (AM1.5G) offers 3.0 mA/cm² above the band gap of 2.81 eV, of which a film 500 nm thick on a mirror, with no reflection at its front, absorbs 2.3 by direct transitions. With only the radiative loss of a perfect absorber with that gap, a film's efficiency would be 5.4%."]}, "run_times": {"this_property": ["HSE06 single point (8 atoms, 72 k-points): 9 s on 16 vCPUs (AMD EPYC).", "r²SCAN single point with independent-particle optics, 2 runs (8 atoms, 147 k-points): 10 s (1 k-point for the optics, 24 empty bands) and 1.9 min (41 empty bands) on 4 vCPUs (AMD EPYC).", "Together these used 11 vCPU-minutes."]}}